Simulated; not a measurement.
{"formula": "Ba3Ca3As4P2", "space_group": "P-62m", "property": "orbital make-up of the electronic states", "method": {"name": "r²SCAN+rVV10, with Löwdin's projections of the states", "program": "our DFT code", "known_error": "In our tests on 61 crystals, our DFT code and VASP agreed within 0.05 eV on a centre and 1 point on a share nine times in ten, but another choice of orbitals often changes a share by 10 to 60% of itself, and typically moves a centre by 0.1 eV, or by 0.3 for an early metal's d and 0.7 for a metal's p."}, "notes": ["Our DFT code projects the states on free atoms' orbitals, made orthogonal by Löwdin's method, and our own script averages over energy, so counts and shares are approximate.", "A shell's centre is the mean energy of the middle 80% of its filled states, over all its element's atoms, and its marks are the means around their 10% and 90% points. Its count includes its share of the bonds, so a formally empty shell has one too.", "Energies are from the valence-band top, and states are counted down to −17 eV. A shell may have gaps between its marks, so its centre is a mean and needn't be a level. Weight in a distant band can pull a mark far out, and the centre too.", "The shares of the highest filled and the lowest empty state are means over any states that are degenerate with them. Those within 0.3 eV can differ, since a flatter band nearby can outweigh that state.", "The rest of the states lies in shells that aren't named, such as most elements' outer s, or in no orbital, as between the atoms. Most metals' empty p shells aren't projected on, so their neighbours' counts and shares take in part of that weight.", "The empty d shells of Ba and Ca are projected on for the shares, and not for the counts.", "The d shells of Ba and Ca are wide enough to take in part of the neighbours' states, so their weight in the filled states can be too high.", "These states are calculated without spin–orbit coupling, which would split Ba 5p."], "caution": "The crystal's structure or ground state is in some doubt; see the notes after the results.", "structure": {"cell": {"a": 8.148, "c": 6.315}, "sites": [["Ba", "3f", 0.3578, 0, 0], ["Ca", "3g", 0.6937, 0, 0.5], ["As", "4h", "1/3", "2/3", 0.3065], ["P", "2e", 0, 0, 0.1889]], "relaxed_in": "r²SCAN+rVV10", "starting_structure": "a calculated one from the Open Quantum Materials Database"}, "values": {"filled_shells": {"Ba 5p": {"electrons_per_atom": 6.0, "centre_eV": -13.1, "lower_mark_eV": -13.5, "upper_mark_eV": -11.9}, "As 4s": {"electrons_per_atom": 1.8, "centre_eV": -9.97, "lower_mark_eV": -12.2, "upper_mark_eV": -7.7}, "As 4p": {"electrons_per_atom": 4.5, "centre_eV": -1.95, "lower_mark_eV": -4.6, "upper_mark_eV": -0.4}, "P 3p": {"electrons_per_atom": 4.5, "centre_eV": -2.07, "lower_mark_eV": -4.8, "upper_mark_eV": -0.8}}, "shares_within_0.3_eV_of_the_valence_band_top_percent": {"As 4p": 65, "Ca 3d": 12, "Ba 5d": 11, "P 3p": 9, "the rest": 3}, "shares_within_0.3_eV_of_the_conduction_band_bottom_percent": {"P 3p": 30, "Ca 3d": 18, "Ba 5d": 17, "As 4p": 12, "As 4s": 4, "the rest": 19}, "shares_of_the_highest_filled_state_percent": {"As 4p": 66, "P 3p": 14, "Ca 3d": 10, "Ba 5d": 8, "the rest": 2}, "shares_of_the_lowest_empty_state_percent": {"Ba 5d": 44, "As 4p": 32, "As 4s": 13, "Ca 3d": 2, "the rest": 8}}, "ground_state": {"method": "r²SCAN+rVV10", "program": "our DFT code", "energy_above_hull_meV_per_atom": 65, "magnetic_order": "none"}, "notes_on_the_results": {"notes": ["The highest energy at which Ba 5p holds most of the states is −12.90 eV, and the next band begins 1.10 eV above that.", "The remaining notes are on the crystal's structure and ground state.", "At its size, the gap in r²SCAN+rVV10 is typically 20 to 40% too narrow, by our tests, and can be under half the real one."]}, "run_times": {"this_property": ["Our DFT code, r²SCAN+rVV10 single point with density of states, 2 runs (12 atoms, 80 k-points, 576-point k-mesh for the density of states): 25 to 31 s each on 16 vCPUs (AMD EPYC).", "Of these, the runs added for the analysis of the shells (methods run: r²SCAN+rVV10) used 6.7 vCPU-minutes.", "Of these, the runs added for the analysis of the band edges (methods run: r²SCAN+rVV10) used 8.3 vCPU-minutes.", "A calculation may also rest on runs that weren't added for it."]}}